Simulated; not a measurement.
{"series": "dissociative adsorption, as the face changes (reaction: Ga(CH₃)₃(g) → Ga(CH₃)₂* + CH₃*; crystal: AlN; cover of the other sites: none)", "what_changes": "the face", "about": "These values are gathered from the members' own records, and the series may have further members that aren't given here. A pair of members is compared in the methods that have both. The methods disagree on it if two put it in opposite orders, each by more than any stated margin, and it's otherwise too close to tell if one is within that margin. Signs are counted likewise. A percentage is null where the mean size is within the margin. Agreement between methods doesn't show that they're right.", "quantities": [{"quantity": "the largest rise on the whole way from the reactants to the products, any desorption included, in eV", "methods_and_checks": ["Plane-wave PAW DFT on slabs in the DFT code, with no zero-point terms. A learned potential proposed the structures, r²SCAN+rVV10 converged them, and any other method is a single point on those. This sort of step missed our check against measurements. Against 3 measured activation energies of hydrides' and HCl's sticking on Si(001) and Ge(001), with zero-point terms added and the lowest of our mechanisms for each, r²SCAN+rVV10 was off by 0.33 eV on average (98% of their mean size), and too low in each. On the same structures the error was 0.26 eV (77%) in HSE06-D3(BJ), 0.21 eV (62%) in rev-vdW-DF2, 0.19 eV (57%) in RPBE. An apparent activation energy of sticking is only a rough measure of the saddle's energy from the gas. RPBE has no dispersion term, so can put a state that dispersion binds, as it does a large adsorbed molecule, far too high. The methods' agreement is therefore also counted without it."], "members": [{"member": "(000-1)-2×2 with metal adatoms, at an adatom and the nearest rest atom (bare Al and bare N)", "r²SCAN+rVV10": 0.13, "HSE06-D3(BJ)": 0.15, "rev-vdW-DF2": 0.1, "RPBE": 0.07, "ωB97M-V": 0.11}, {"member": "(10-10), at two bonded surface atoms (bare Al and bare N)", "note": "No saddle was found. In its lowest product a fragment is also bonded to a further atom of the surface, and other members may have missed such a form.", "r²SCAN+rVV10": 0.0}, {"member": "(11-20), at two bonded surface atoms (bare Al and bare N)", "note": "No saddle was found, and the barrier is unknown."}]}, {"quantity": "the adsorption energy, in eV", "methods_and_checks": ["Plane-wave PAW DFT on slabs in the DFT code, with no zero-point terms. A learned potential proposed the structures, r²SCAN+rVV10 converged them, and any other method is a single point on those. This sort of step missed our check against measurements. Against 3 measured activation energies of hydrides' and HCl's sticking on Si(001) and Ge(001), with zero-point terms added and the lowest of our mechanisms for each, r²SCAN+rVV10 was off by 0.33 eV on average (98% of their mean size), and too low in each. On the same structures the error was 0.26 eV (77%) in HSE06-D3(BJ), 0.21 eV (62%) in rev-vdW-DF2, 0.19 eV (57%) in RPBE. An apparent activation energy of sticking is only a rough measure of the saddle's energy from the gas. RPBE has no dispersion term, so can put a state that dispersion binds, as it does a large adsorbed molecule, far too high. The methods' agreement is therefore also counted without it."], "members": [{"member": "(000-1)-2×2 with metal adatoms, at an adatom and the nearest rest atom (bare Al and bare N)", "r²SCAN+rVV10": -2.92, "HSE06-D3(BJ)": -3.23, "rev-vdW-DF2": -2.49, "RPBE": -1.39, "ωB97M-V": -3.02}, {"member": "(11-20), at two bonded surface atoms (bare Al and bare N)", "r²SCAN+rVV10": -2.36, "HSE06-D3(BJ)": -2.57, "rev-vdW-DF2": -1.98, "RPBE": -0.78, "ωB97M-V": -2.32}], "agreement": {"margin": 0.03, "all methods but RPBE": {"on_each_member's_sign": {"agree": 2, "disagree": 0}, "on_each_pair's_order": {"agree": 1, "disagree": 0}}, "all methods": {"on_each_member's_sign": {"agree": 2, "disagree": 0}, "on_each_pair's_order": {"agree": 1, "disagree": 0}}, "HSE06-D3(BJ) against r²SCAN+rVV10": {"on_each_member's_sign": {"agree": 2, "disagree": 0}, "on_each_pair's_order": {"agree": 1, "disagree": 0}, "mean_difference": -0.26, "mean_absolute_difference_as_percent_of_the_mean_size": 9.8, "mean_absolute_difference_in_changes_between_members_as_percent_of_their_mean_size": 17.9}, "rev-vdW-DF2 against r²SCAN+rVV10": {"on_each_member's_sign": {"agree": 2, "disagree": 0}, "on_each_pair's_order": {"agree": 1, "disagree": 0}, "mean_difference": 0.405, "mean_absolute_difference_as_percent_of_the_mean_size": 15.3, "mean_absolute_difference_in_changes_between_members_as_percent_of_their_mean_size": 8.9}, "ωB97M-V against r²SCAN+rVV10": {"on_each_member's_sign": {"agree": 2, "disagree": 0}, "on_each_pair's_order": {"agree": 1, "disagree": 0}, "mean_difference": -0.03, "mean_absolute_difference_as_percent_of_the_mean_size": 2.7, "mean_absolute_difference_in_changes_between_members_as_percent_of_their_mean_size": 25.0}, "RPBE against r²SCAN+rVV10": {"on_each_member's_sign": {"agree": 2, "disagree": 0}, "on_each_pair's_order": {"agree": 1, "disagree": 0}, "mean_difference": 1.55, "mean_absolute_difference_as_percent_of_the_mean_size": 58.9, "mean_absolute_difference_in_changes_between_members_as_percent_of_their_mean_size": 8.9}}}, {"quantity": "the reaction energy, in eV", "methods_and_checks": ["Plane-wave PAW DFT on slabs in the DFT code, with no zero-point terms. A learned potential proposed the structures, r²SCAN+rVV10 converged them, and any other method is a single point on those. This sort of step missed our check against measurements. Against 3 measured activation energies of hydrides' and HCl's sticking on Si(001) and Ge(001), with zero-point terms added and the lowest of our mechanisms for each, r²SCAN+rVV10 was off by 0.33 eV on average (98% of their mean size), and too low in each. On the same structures the error was 0.26 eV (77%) in HSE06-D3(BJ), 0.21 eV (62%) in rev-vdW-DF2, 0.19 eV (57%) in RPBE. An apparent activation energy of sticking is only a rough measure of the saddle's energy from the gas. RPBE has no dispersion term, so can put a state that dispersion binds, as it does a large adsorbed molecule, far too high. The methods' agreement is therefore also counted without it."], "members": [{"member": "(000-1)-2×2 with metal adatoms, at an adatom and the nearest rest atom (bare Al and bare N)", "r²SCAN+rVV10": -3.53, "HSE06-D3(BJ)": -3.88, "rev-vdW-DF2": -3.18, "RPBE": -2.32, "ωB97M-V": -3.75}, {"member": "(10-10), at two bonded surface atoms (bare Al and bare N)", "note": "In its lowest product a fragment is also bonded to a further atom of the surface, and other members may have missed such a form.", "r²SCAN+rVV10": -2.64, "HSE06-D3(BJ)": -2.87, "rev-vdW-DF2": -2.32, "RPBE": -1.22, "ωB97M-V": -2.67}, {"member": "(11-20), at two bonded surface atoms (bare Al and bare N)", "r²SCAN+rVV10": -1.95, "HSE06-D3(BJ)": -2.19, "rev-vdW-DF2": -1.67, "RPBE": -0.44, "ωB97M-V": -2.0}], "agreement": {"margin": 0.03, "all methods but RPBE": {"on_each_member's_sign": {"agree": 3, "disagree": 0}, "on_each_pair's_order": {"agree": 3, "disagree": 0}}, "all methods": {"on_each_member's_sign": {"agree": 3, "disagree": 0}, "on_each_pair's_order": {"agree": 3, "disagree": 0}}, "HSE06-D3(BJ) against r²SCAN+rVV10": {"on_each_member's_sign": {"agree": 3, "disagree": 0}, "on_each_pair's_order": {"agree": 3, "disagree": 0}, "mean_difference": -0.273, "mean_absolute_difference_as_percent_of_the_mean_size": 10.1, "mean_absolute_difference_in_changes_between_members_as_percent_of_their_mean_size": 7.6}, "rev-vdW-DF2 against r²SCAN+rVV10": {"on_each_member's_sign": {"agree": 3, "disagree": 0}, "on_each_pair's_order": {"agree": 3, "disagree": 0}, "mean_difference": 0.317, "mean_absolute_difference_as_percent_of_the_mean_size": 11.7, "mean_absolute_difference_in_changes_between_members_as_percent_of_their_mean_size": 4.4}, "ωB97M-V against r²SCAN+rVV10": {"on_each_member's_sign": {"agree": 3, "disagree": 0}, "on_each_pair's_order": {"agree": 3, "disagree": 0}, "mean_difference": -0.1, "mean_absolute_difference_as_percent_of_the_mean_size": 3.7, "mean_absolute_difference_in_changes_between_members_as_percent_of_their_mean_size": 12.0}, "RPBE against r²SCAN+rVV10": {"on_each_member's_sign": {"agree": 3, "disagree": 0}, "on_each_pair's_order": {"agree": 3, "disagree": 0}, "mean_difference": 1.38, "mean_absolute_difference_as_percent_of_the_mean_size": 51.0, "mean_absolute_difference_in_changes_between_members_as_percent_of_their_mean_size": 19.0}}}]}